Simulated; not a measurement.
{"formula": "Ni3RhZn4", "space_group": "Pmmm", "property": "relaxed structure and formation energy", "method": {"name": "r²SCAN", "program": "dft", "known_error": "On alloys and other crystals with few anions or none in our tests, it missed measured formation enthalpies by 0.05 eV per atom and volumes by 1.5% on average. Its competing phases and elements may have used any of our builds. Put on one zero, their energies agreed within 0.13 meV per atom in nine of ten, but about one magnetic run in fifty ended in another state."}, "notes": ["A learned potential took the relaxation's first steps, and DFT finished it. No distortion of lower symmetry was looked for, except any that an order of spins or orbitals brings, so the crystal may be unstable against one.", "The hull is built from a list of measured and predicted phases of these elements, in the same method. Most of those were relaxed by a learned potential and then loosely by DFT, which in a few left the potential's cell as it was.", "In our tests the cohesive energies of 22 transition metals missed by 0.4 eV per atom on average, and a compound carries its elements' errors in proportion.", "The states at the Fermi level are averaged over about 0.1 eV.", "A label such as Ni1 counts that element's sites, in the structure's order.", "The formation energy is relative to ferromagnetic fcc Ni, fcc Rh and hcp Zn.", "Our list of phases has no other structure of this formula, so none was compared."], "values": {"formation_energy_eV_per_atom": -0.31, "energy_above_hull_meV_per_atom": 3, "cohesive_energy_eV_per_atom": 3.47, "band_gap_eV": 0.0, "states_at_fermi_level_per_eV_per_atom": 0.26, "unenhanced_sommerfeld_coefficient_mJ_per_K2_per_mol_of_atoms": 0.6, "density_g_per_cm3": 9.31, "volume_Å3_per_atom": 12.04, "magnetic_order": "none", "dimensions_of_bonding": 3, "is_polar": false, "nearest_neighbours_Å": {"Ni–Zn": 2.45, "Rh–Zn": 2.51}, "neighbours": {"Ni1": "8 Zn (4 at 2.45 and 4 at 2.51 Å) and 4 Ni at 2.79 Å", "Ni2": "8 Zn (2 at 2.46, 4 at 2.51 and 2 at 2.54 Å), 2 Ni at 2.79 Å and 2 Rh at 2.86 Å", "Rh": "8 Zn (4 at 2.51 and 4 at 2.55 Å), 4 Ni at 2.86 Å and 2 Rh at 3.01 Å", "Zn1": "8 Ni (4 at 2.46 and 4 at 2.51 Å) and 4 Zn at 2.78 Å", "Zn2": "4 Rh at 2.51 Å, 4 Ni at 2.54 Å and 4 Zn at 2.87 Å", "Zn3": "6 Ni (2 at 2.45 and 4 at 2.51 Å), 2 Rh at 2.55 Å and 4 Zn (2 at 2.78 and 2 at 2.87 Å)"}, "lowest_mixture_of_other_formulas": [{"formula": "Ni2RhZn3", "space_group": "Cmmm", "share_of_atoms": 0.75, "formation_energy_eV_per_atom": -0.332, "structure_is_from": "Alexandria"}, {"formula": "NiZn", "space_group": "P4/mmm", "share_of_atoms": 0.25, "formation_energy_eV_per_atom": -0.254, "structure_is_from": "the Materials Project"}], "energy_above_that_mixture_meV_per_atom": 3}, "structure": {"cell": {"a": 3.014, "b": 4.005, "c": 7.983}, "sites": [["Ni", "1a", 0, 0, 0], ["Ni", "2r", 0, 0.5, 0.2441], ["Rh", "1c", 0, 0, 0.5], ["Zn", "1f", 0.5, 0.5, 0], ["Zn", "1h", 0.5, 0.5, 0.5], ["Zn", "2s", 0.5, 0, 0.242]], "relaxed_in": "r²SCAN", "before_relaxation": {"source": "a calculated one from the Alexandria database", "space_group": "Pmmm", "cell": {"a": 3.055, "b": 4.069, "c": 8.107}, "sites": [["Ni", "1a", 0, 0, 0], ["Ni", "2r", 0, 0.5, 0.2447], ["Rh", "1c", 0, 0, 0.5], ["Zn", "1f", 0.5, 0.5, 0], ["Zn", "1h", 0.5, 0.5, 0.5], ["Zn", "2s", 0.5, 0, 0.2422]]}}, "notes_on_the_results": {"notes": ["The relaxed crystal is itself among the listed phases, one from Alexandria.", "No lower state came from starting with parallel spins."]}, "run_times": {"relaxation_and_ground_state": ["The learned potential PET-OMat, first guess at the structure, which DFT may not use (8 atoms): 9 s on 4 vCPUs (AMD EPYC).", "r²SCAN single point, 5 runs (8 atoms): from 10 s (378 k-points, light settings) to 21 s (864 k-points) on 4 vCPUs (AMD EPYC), summing to 75 s.", "r²SCAN relaxation, 2 runs (8 atoms): 8 s (378 k-points, 5 steps) and 12 s (864 k-points, 4 steps) on 16 vCPUs (AMD EPYC).", "r²SCAN single point with band energies (8 atoms, 448 k-points, bands at 380 k-points): 11 s on 16 vCPUs (AMD EPYC).", "Together these used 14 vCPU-minutes."]}}